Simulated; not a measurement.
{"formula": "Ca2MnTaO6", "space_group": "P2_1/c", "property": "orbital make-up of the electronic states", "method": {"name": "r²SCAN+U (U = 1.7 eV on Mn), with Löwdin's projections of the states", "program": "our DFT code", "known_error": "In our tests on eleven compounds of Cr to Ni, VASP's U, which acts on other orbitals than our DFT code's, gave the d states 1 to 9 points more of the valence edge, in one made the lowest empty state another band's, and moved the d states' centre up by up to 0.4 eV and the anion's p down by up to 0.6 in the five where those were compared, while another choice of orbitals often changes a share by 10 to 60% of itself."}, "notes": ["Our DFT code projects the states on free atoms' orbitals, made orthogonal by Löwdin's method, and our own script averages over energy, so counts and shares are approximate.", "A shell's centre is the mean energy of the middle 80% of its filled states, over all its element's atoms, and its marks are the means around their 10% and 90% points. Its count includes its share of the bonds, so a formally empty shell has one too.", "What a shell has below the lowest energy that is counted, as in the 2s bands of N, O and F, is left out, so its count can be short.", "Energies are from the valence-band top, and states are counted down to −12 eV. A shell may have gaps between its marks, so its centre is a mean and needn't be a level. Weight in a distant band can pull a mark far out, and the centre too.", "The U lowers the filled states of the shell that it acts on and raises the empty ones, so these figures depend on its size.", "The shares of the highest filled and the lowest empty state are means over any states that are degenerate with them. Those within 0.3 eV can differ, since a flatter band nearby can outweigh that state.", "The rest of the states lies in shells that aren't named, such as most elements' outer s, or in no orbital, as between the atoms. Most metals' empty p shells aren't projected on, so their neighbours' counts and shares take in part of that weight.", "The empty d shell of Ca is projected on for the shares, and not for the counts.", "The d shell of Ca is wide enough to take in part of the neighbours' states, so its weight in the filled states can be too high.", "These states are calculated without spin–orbit coupling, which would split Ta 5d.", "The remaining notes are on the crystal's structure and ground state.", "In our tests on oxides, the gap in r²SCAN with a U missed measured ones by 0.5 eV on average, and was about as often too wide as too narrow.", "r²SCAN+U can choose the wrong magnetic order, or give one to a crystal that really has none."], "caution": "The crystal's structure or ground state is in some doubt; see the notes after the results.", "values": {"filled_shells": {"Mn 3d": {"electrons_per_atom": 4.9, "centre_eV": -4.23, "lower_mark_eV": -6.2, "upper_mark_eV": -1.4}, "Ta 5d": {"electrons_per_atom": 2.4, "centre_eV": -5.07, "lower_mark_eV": -6.3, "upper_mark_eV": -3.3}, "O 2p": {"electrons_per_atom": 5.1, "centre_eV": -3.62, "lower_mark_eV": -5.9, "upper_mark_eV": -2.0}}, "shares_within_0.3_eV_of_the_valence_band_top_percent": {"O 2p": 55, "Mn 3d": 39, "Ta 5d": 1, "Ca 3d": 1, "the rest": 5}, "shares_within_0.3_eV_of_the_conduction_band_bottom_percent": {"Mn 3d": 55, "O 2p": 25, "Ta 5d": 11, "Ca 3d": 1, "the rest": 8}, "shares_of_the_highest_filled_state_percent": {"O 2p": 58, "Mn 3d": 38, "Ca 3d": 1, "the rest": 4}, "shares_of_the_lowest_empty_state_percent": {"Mn 3d": 58, "O 2p": 19, "Ta 5d": 13, "Ca 3d": 1, "the rest": 9}}, "structure": {"cell": {"a": 5.49, "b": 5.643, "c": 9.353, "beta": 126.36}, "sites": [["Ca", "4e", 0.2404, 0.0505, 0.7498], ["Mn", "2a", 0, 0, 0], ["Ta", "2d", 0.5, 0, 0.5], ["O", "4e", 0.163, 0.1955, 0.4546], ["O", "4e", 0.2596, 0.7109, 0.4538], ["O", "4e", 0.3302, 0.0273, 0.2432]], "relaxed_in": "r²SCAN+U (U = 1.7 eV on Mn)", "starting_structure": "a guess, made by putting other elements into a known structure and scaling its cell"}, "ground_state": {"method": "r²SCAN+U", "program": "our DFT code", "energy_above_hull_meV_per_atom": 6, "magnetic_order": "antiferromagnetic"}, "notes_on_the_results": {"notes": ["The remaining notes are on the crystal's structure and ground state.", "The crystal lies 6 meV per atom above another structure of this formula, one built by analogy with a form of Ca₂CrTaO₆, in space group P-1.", "The electrons with a U may settle in several states, and this is the lowest that a search found in this cell."]}, "run_times": {"this_property": ["Our DFT code, r²SCAN+U single point with density of states, 2 runs (40 atoms, 4×4×4 k-mesh, 392-point k-mesh for the density of states, spin-polarised): 4.3 to 8.6 min each on 16 vCPUs.", "Of these, the runs added for the analysis of the shells (methods run: r²SCAN+U) used 2.3 vCPU-hours.", "Of these, the runs added for the analysis of the band edges (methods run: r²SCAN+U) used 69 vCPU-minutes.", "A calculation may also rest on runs that weren't added for it."]}}